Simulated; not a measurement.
{"material": "amorphous SiO₂/largely crystalline HfO₂ with an oxide layer of 50% Ca and 50% Sc", "family": "dipole layers between amorphous silica and largely crystalline hafnia", "design": {"dopant": "Sc", "codopant": "Ca", "share": 50}, "added_cations_1e14_per_cm2": {"Ca": 3.63, "Sc": 3.63}, "method": "Learned potentials made this structure. NEP89 quenched the two films, and PET-MAD relaxed them, and then, with every mass set to 25 u, melted the middle of the stack at 5000 K, held it at 3200 K for 4.5 ps, cooled it to 1400 K in 9 ps and then to 100 K, and relaxed it. r²SCAN at 500 eV (PAW, Γ point, dipole correction) then relaxed it for up to 12 steps, towards 0.12 eV/Å. Atoms tagged 0 stayed where the potentials put them, and those tagged 2 moved as one body. The undoped stacks' and crystalline oxides' values were calculated beforehand in the DFT code, with the same PAW files. A threshold shift is the vacuum step of a blank, which is the same stack with a layer of HfO₂, less this stack's.", "check_against_measurements": "This method missed its check: for six elements, differences between mean shifts were 0.32 V off, where 0.25 was allowed and predicting no change gives 0.44. That supports a large change's direction, and not its size. The other quantities are unchecked. No measured shift was compared for Ca. Measured with Sc alone, in other stacks: −0.05 V for a whole film of its oxide, with fixed charge taken out (Adachi et al., ECS Transactions 11(4), 157, 2007).", "limits": "There is no silicon channel, gate metal or fixed charge, and the layer was put at the interface by hand. The potentials have no explicit long-range electrostatics. PET-MAD's energies favour large dipoles more than r²SCAN's do, so it probably exaggerates differences between layers. The slab's free faces can set its gap. The melt's height is fixed by an assumed volume for each oxide, which the added thickness mostly repeats.", "note": "This is one small glass. Its step scatters from glass to glass by 0.6 to 1.2 V, depending on the layer, so only the mean of many is a prediction. A state's shares are as the DFT code divides it among the atoms, and another division would give other shares.", "zero_of_the_shifts": "The blank only adds HfO₂ to HfO₂, which should shift nothing, yet its vacuum step lies 0.26 ± 0.05 V from that of the stack with no layer, for an unknown cause. So the zero of these shifts is unsure by about that much, and those from the blank were mostly more negative than the measured ones.", "threshold_shift_of_all_cells_V": {"mean": -0.496, "standard_error": 0.076, "cells": 128, "mean_from_the_stack_with_no_layer": -0.231}, "r2SCAN": {"vacuum_step_hafnia_less_silica_eV": -0.408, "slab_gap_eV": 4.176, "highest_filled_state_shares": {"O": 0.94, "Si": 0.03, "Hf": 0.0, "Sc": 0.01, "Ca": 0.01}, "lowest_empty_state_shares": {"O": 0.38, "Si": 0.0, "Hf": 0.61, "Sc": 0.01, "Ca": 0.0}, "threshold_shift_V": -0.93, "largest_force_left_eV_per_angstrom": 0.116, "dopants": {"Ca": {"effective_coordination_number": 5.06, "oxygen_bond_angstrom": 2.343, "share_of_its_oxygens_on_Si": 0.79, "share_of_its_oxygens_on_Hf": 0.32}, "Sc": {"effective_coordination_number": 5.08, "oxygen_bond_angstrom": 2.09, "share_of_its_oxygens_on_Si": 0.89, "share_of_its_oxygens_on_Hf": 0.28}}, "Si_O_Si_bridges": 35, "oxygens_on_one_Si": 26, "O_O_bonds": 0}, "structure_from_the_learned_potentials": {"cell_angstrom": [10.5, 10.5, 29.0], "elements": "O Si O O O O Si O O O Si O O O Si O O Si O Si O Si O O O Si O Si Si O Si Si O O O O Si O O O O O Si O O O O O Si Si Si Si O O O O O O O O Si O O Si Si Si O O Si O Si O Hf O O O Hf Hf Hf O O O Hf Hf O O O Hf Hf O O Hf O O O O Hf O O Hf Hf Hf O O O O O O Hf O Hf O O O O O Hf O Hf Hf O Hf O Hf O O O O O O Hf O Hf O O O O O Hf Hf O O O O O O Sc Sc Sc Ca O Ca O O O O O O Ca Sc O Ca", "tags": "101011110110010110111010100010111101110000100001001010100100000101101100222222211122122112121111122112221122211121212121212121212211221212111211111111111111111111", "positions_angstrom": [[7.73, 2.52, 13.467], [9.276, 6.598, 8.96], [7.849, 9.785, 13.875], [2.996, 5.014, 5.243], [3.824, 8.124, 17.676], [9.622, 8.304, 12.74], [1.322, 5.016, 15.779], [1.587, 6.705, 11.847], [1.563, 6.036, 6.974], [8.555, 6.246, 10.34], [2.728, 7.623, 12.481], [9.256, 2.443, 7.528], [2.486, 1.594, 8.968], [8.48, 10.34, 11.2], [8.118, 1.306, 7.417], [8.057, 2.468, 10.918], [5.348, 4.655, 14.201], [5.619, 5.34, 8.514], [2.834, 9.024, 11.64], [3.954, 9.754, 10.688], [6.986, 4.572, 11.872], [3.418, 9.474, 7.497], [7.985, 4.896, 15.197], [8.483, 7.932, 8.442], [5.452, 0.516, 13.447], [4.455, 5.193, 5.946], [5.246, 6.572, 5.584], [1.819, 4.564, 6.311], [4.526, 1.421, 12.505], [4.248, 5.209, 7.604], [4.142, 0.818, 16.244], [1.049, 2.184, 9.63], [3.011, 4.281, 12.177], [0.82, 3.073, 13.604], [0.328, 7.123, 8.907], [6.349, 7.016, 15.133], [9.112, 9.849, 12.768], [1.39, 2.477, 11.156], [0.644, 3.569, 8.815], [4.739, 2.2, 7.66], [10.146, 8.079, 6.533], [4.772, 8.794, 6.922], [8.026, 5.832, 11.862], [6.522, 4.073, 7.995], [7.016, 1.912, 6.383], [3.622, 9.763, 9.1], [6.17, 6.789, 8.042], [3.996, 0.804, 11.125], [5.922, 2.996, 6.904], [5.887, 7.631, 6.669], [8.541, 1.13, 10.165], [8.675, 8.676, 7.016], [4.193, 6.962, 12.626], [8.685, 10.321, 7.065], [10.134, 1.258, 9.678], [0.257, 4.085, 6.208], [2.465, 3.141, 6.832], [7.092, 7.052, 12.242], [2.119, 8.528, 7.35], [7.323, 1.287, 8.831], [10.026, 3.853, 7.661], [3.101, 0.407, 6.764], [5.366, 3.873, 5.644], [6.433, 5.421, 15.168], [0.922, 7.451, 7.413], [7.07, 2.963, 12.084], [1.153, 4.642, 19.179], [9.201, 5.213, 8.061], [2.041, 3.061, 12.525], [5.371, 5.556, 10.071], [3.167, 1.871, 7.512], [7.318, 8.254, 6.179], [9.706, 2.566, 22.227], [8.351, 9.57, 23.688], [3.101, 6.066, 23.697], [8.351, 6.065, 23.689], [9.719, 6.065, 22.22], [7.05, 4.313, 23.326], [9.719, 9.567, 22.219], [1.961, 9.907, 19.389], [8.521, 2.296, 15.799], [6.671, 7.514, 18.39], [1.804, 7.815, 23.327], [7.056, 7.816, 23.319], [1.081, 9.4, 16.49], [8.293, 0.83, 21.737], [5.901, 2.568, 23.755], [8.407, 0.962, 19.568], [5.702, 9.226, 18.032], [3.043, 4.308, 21.746], [2.157, 7.889, 14.055], [1.796, 0.818, 23.334], [2.01, 2.222, 19.064], [4.412, 9.477, 20.035], [9.221, 4.423, 17.934], [5.99, 4.606, 16.584], [0.324, 9.471, 18.392], [0.649, 2.566, 23.757], [5.572, 4.314, 21.942], [4.176, 3.666, 15.886], [10.471, 6.071, 18.401], [4.467, 6.066, 22.225], [0.323, 4.313, 21.944], [5.911, 6.071, 23.747], [9.981, 0.845, 18.123], [9.675, 2.489, 20.093], [3.055, 7.818, 21.743], [5.571, 0.82, 21.943], [4.455, 2.567, 22.234], [10.204, 0.348, 13.33], [2.547, 8.238, 16.027], [9.376, 6.348, 20.022], [5.912, 9.564, 23.749], [5.454, 2.707, 12.015], [5.582, 7.818, 21.931], [7.316, 2.169, 18.481], [7.05, 0.819, 23.326], [4.315, 2.586, 20.137], [4.466, 9.568, 22.227], [8.156, 7.967, 19.6], [3.092, 2.569, 23.715], [3.083, 7.894, 19.602], [8.294, 4.307, 21.738], [7.679, 3.505, 17.081], [0.66, 6.07, 23.751], [1.215, 7.574, 19.043], [3.1, 9.569, 23.699], [0.791, 3.688, 16.564], [0.323, 0.82, 21.944], [3.042, 0.83, 21.748], [3.132, 4.171, 19.535], [3.859, 6.065, 20.001], [1.798, 4.313, 23.333], [8.343, 2.568, 23.706], [7.107, 9.851, 19.365], [0.334, 7.817, 21.934], [3.714, 4.132, 17.704], [8.306, 7.818, 21.733], [3.372, 0.846, 19.616], [0.253, 2.857, 18.401], [9.383, 7.933, 17.858], [0.659, 9.563, 23.75], [3.114, 1.933, 13.213], [2.763, 4.806, 15.108], [5.367, 9.121, 11.049], [3.688, 9.917, 15.523], [0.192, 6.726, 13.144], [4.758, 5.101, 12.122], [7.07, 0.964, 14.809], [8.061, 8.234, 15.817], [5.414, 1.818, 15.815], [5.808, 8.58, 13.304], [1.432, 6.395, 16.716], [2.972, 1.919, 16.04], [4.371, 0.472, 17.841], [9.299, 5.272, 12.653], [6.625, 9.844, 16.402], [9.541, 9.544, 20.049], [1.322, 0.962, 14.625], [9.418, 3.733, 14.252], [0.138, 5.451, 14.762], [6.661, 7.78, 10.138]]}, "structure_after_r2SCAN": {"cell_angstrom": [10.5, 10.5, 29.0], "elements": "O Si O O O O Si O O O Si O O O Si O O Si O Si O Si O O O Si O Si Si O Si Si O O O O Si O O O O O Si O O O O O Si Si Si Si O O O O O O O O Si O O Si Si Si O O Si O Si O Hf O O O Hf Hf Hf O O O Hf Hf O O O Hf Hf O O Hf O O O O Hf O O Hf Hf Hf O O O O O O Hf O Hf O O O O O Hf O Hf Hf O Hf O Hf O O O O O O Hf O Hf O O O O O Hf Hf O O O O O O Sc Sc Sc Ca O Ca O O O O O O Ca Sc O Ca", "tags": "101011110110010110111010100010111101110000100001001010100100000101101100222222211122122112121111122112221122211121212121212121212211221212111211111111111111111111", "positions_angstrom": [[7.916, 2.852, 13.375], [9.276, 6.598, 8.96], [7.997, 10.234, 13.969], [2.996, 5.014, 5.243], [4.003, 8.883, 17.65], [9.735, 8.718, 12.803], [1.463, 5.668, 15.718], [1.773, 7.216, 11.862], [1.563, 6.036, 6.974], [8.53, 6.308, 10.31], [2.956, 8.06, 12.518], [9.256, 2.443, 7.528], [2.486, 1.594, 8.968], [8.476, 10.659, 11.334], [8.118, 1.306, 7.417], [8.015, 2.736, 10.775], [5.44, 5.181, 14.148], [5.619, 5.34, 8.514], [3.114, 9.498, 11.751], [4.15, 10.061, 10.611], [7.076, 4.884, 11.936], [3.418, 9.474, 7.497], [8.083, 5.45, 15.004], [8.483, 7.932, 8.442], [5.587, 0.859, 13.364], [4.455, 5.193, 5.946], [5.246, 6.572, 5.584], [1.819, 4.564, 6.311], [4.642, 1.725, 12.405], [4.248, 5.209, 7.604], [4.252, 1.511, 16.149], [1.072, 2.226, 9.655], [3.041, 4.575, 12.1], [0.95, 3.43, 13.579], [0.328, 7.123, 8.907], [6.435, 7.584, 15.037], [9.227, 10.26, 12.839], [1.458, 2.653, 11.133], [0.644, 3.569, 8.815], [4.739, 2.2, 7.66], [10.146, 8.079, 6.533], [4.772, 8.794, 6.922], [8.137, 6.101, 11.891], [6.522, 4.073, 7.995], [7.016, 1.912, 6.383], [3.622, 9.763, 9.1], [6.17, 6.789, 8.042], [4.266, 1.145, 10.943], [5.922, 2.996, 6.904], [5.887, 7.631, 6.669], [8.523, 1.315, 10.182], [8.675, 8.676, 7.016], [4.391, 7.316, 12.489], [8.685, 10.321, 7.065], [10.136, 1.355, 9.731], [0.257, 4.085, 6.208], [2.465, 3.141, 6.832], [7.276, 7.378, 12.219], [2.119, 8.528, 7.35], [7.323, 1.287, 8.831], [10.026, 3.853, 7.661], [3.101, 0.407, 6.764], [5.366, 3.873, 5.644], [6.547, 5.993, 15.051], [0.922, 7.451, 7.413], [7.167, 3.272, 12.036], [1.31, 5.468, 19.117], [9.201, 5.213, 8.061], [2.117, 3.326, 12.455], [5.387, 5.6, 10.063], [3.167, 1.871, 7.512], [7.318, 8.254, 6.179], [9.864, 3.436, 22.153], [8.509, 10.44, 23.614], [3.258, 6.936, 23.624], [8.509, 6.935, 23.615], [9.877, 6.934, 22.147], [7.207, 5.183, 23.253], [9.876, 10.437, 22.145], [2.132, 10.74, 19.292], [8.692, 2.946, 15.749], [6.86, 8.331, 18.304], [1.962, 8.685, 23.254], [7.214, 8.686, 23.245], [1.229, 10.083, 16.398], [8.45, 1.7, 21.664], [6.059, 3.438, 23.682], [8.596, 1.776, 19.504], [5.841, 10.032, 18.047], [3.2, 5.178, 21.673], [2.494, 8.396, 14.089], [1.954, 1.688, 23.261], [2.179, 3.058, 19.047], [4.577, 10.322, 19.967], [9.388, 5.233, 17.796], [6.138, 5.248, 16.509], [0.498, 10.274, 18.298], [0.806, 3.436, 23.683], [5.729, 5.183, 21.869], [4.277, 4.341, 15.837], [10.61, 6.863, 18.34], [4.624, 6.936, 22.151], [0.481, 5.183, 21.87], [6.069, 6.941, 23.673], [10.171, 1.66, 18.065], [9.803, 3.336, 20.025], [3.213, 8.688, 21.669], [5.728, 1.69, 21.869], [4.612, 3.437, 22.16], [10.345, 0.765, 13.318], [2.708, 8.878, 16.023], [9.546, 7.178, 19.968], [6.07, 10.434, 23.675], [5.538, 3.069, 12.033], [5.739, 8.687, 21.857], [7.486, 2.939, 18.395], [7.207, 1.689, 23.252], [4.488, 3.442, 20.055], [4.624, 10.438, 22.153], [8.332, 8.798, 19.542], [3.25, 3.439, 23.642], [3.22, 8.74, 19.552], [8.451, 5.177, 21.665], [7.867, 4.23, 16.979], [0.817, 6.939, 23.678], [1.393, 8.385, 18.908], [3.258, 10.439, 23.625], [0.996, 4.352, 16.537], [0.48, 1.69, 21.87], [3.199, 1.7, 21.674], [3.295, 5.024, 19.467], [4.022, 6.919, 19.935], [1.956, 5.183, 23.26], [8.501, 3.438, 23.633], [7.271, 10.665, 19.33], [0.491, 8.686, 21.86], [3.823, 4.951, 17.618], [8.464, 8.688, 21.66], [3.545, 1.7, 19.544], [0.435, 3.652, 18.362], [9.538, 8.739, 17.805], [0.816, 10.433, 23.676], [3.202, 2.182, 13.079], [2.893, 5.472, 15.016], [5.589, 9.442, 10.88], [3.762, 10.605, 15.494], [0.288, 7.126, 13.051], [4.803, 5.374, 12.112], [7.173, 1.466, 14.796], [8.079, 8.81, 15.903], [5.515, 2.455, 15.631], [6.025, 9.015, 13.169], [1.527, 7.076, 16.614], [3.081, 2.615, 15.963], [4.52, 1.266, 17.761], [9.486, 5.589, 12.564], [6.75, 10.57, 16.385], [9.718, 10.376, 19.969], [1.483, 1.334, 14.625], [9.578, 4.155, 14.209], [0.25, 5.95, 14.691], [6.584, 7.79, 10.104]]}, "run_times": ["melt and quench of 2 cells with the learned potential PET-MAD, 64 runs (162 atoms): 2,606 to 8,072 s each on 4 vCPUs (AMD EPYC, Intel Xeon).", "r²SCAN relaxation, 128 runs (162 atoms): 84 to 991 s each on 16 vCPUs (AMD EPYC, Intel Xeon).", "HSE06 single point, 4 runs (162 atoms): 425 to 813 s each on 16 vCPUs (AMD EPYC, Intel Xeon)."]}